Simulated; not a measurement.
{"formula": "NiZrTeO6", "space_group": "P-31c", "property": "orbital make-up of the electronic states", "method": {"name": "r²SCAN+U (U = 2.4 eV on Ni), with Löwdin's projections of the states", "program": "our DFT code", "known_error": "In our tests on eleven compounds of Cr to Ni, VASP's U, which acts on other orbitals than our DFT code's, gave the d states 1 to 9 points more of the valence edge, in one made the lowest empty state another band's, and moved the d states' centre up by up to 0.4 eV and the anion's p down by up to 0.6 in the five where those were compared, while another choice of orbitals often changes a share by 10 to 60% of itself."}, "notes": ["Our DFT code projects the states on free atoms' orbitals, made orthogonal by Löwdin's method, and our own script averages over energy, so counts and shares are approximate.", "A shell's centre is the mean energy of the middle 80% of its filled states, over all its element's atoms, and its marks are the means around their 10% and 90% points. Its count includes its share of the bonds, so a formally empty shell has one too.", "What a shell has below the lowest energy that is counted, as in the 2s bands of N, O and F, is left out, so its count can be short.", "Energies are from the valence-band top, and states are counted down to −12 eV, or −17 for Te 5s. A shell may have gaps between its marks, so its centre is a mean and needn't be a level. Weight in a distant band can pull a mark far out, and the centre too.", "The U lowers the filled states of the shell that it acts on and raises the empty ones, so these figures depend on its size.", "The shares of the highest filled and the lowest empty state are means over any states that are degenerate with them. Those within 0.3 eV can differ, since a flatter band nearby can outweigh that state.", "The rest of the states lies in shells that aren't named, such as most elements' outer s, or in no orbital, as between the atoms. At the lowest empty state it is so large that the named shells are a poor description. Most metals' empty p shells aren't projected on, so their neighbours' counts and shares take in part of that weight.", "These states are calculated without spin–orbit coupling, which would split Te 5p.", "The remaining notes are on the crystal's structure and ground state.", "In our tests on oxides of divalent Mn or Ni, the gap in r²SCAN with a U was mostly too narrow, by up to 1.8 eV.", "r²SCAN+U can choose the wrong magnetic order, or give one to a crystal that really has none."], "values": {"filled_shells": {"Ni 3d": {"electrons_per_atom": 8.2, "centre_eV": -2.71, "lower_mark_eV": -4.9, "upper_mark_eV": -1.2}, "Zr 4d": {"electrons_per_atom": 1.7, "centre_eV": -3.3, "lower_mark_eV": -5.9, "upper_mark_eV": -1.1}, "Te 5s": {"electrons_per_atom": 0.7, "centre_eV": -9.39, "lower_mark_eV": -9.6, "upper_mark_eV": -7.7}, "Te 5p": {"electrons_per_atom": 1.2, "centre_eV": -5.48, "lower_mark_eV": -6.1, "upper_mark_eV": -3.5}, "O 2p": {"electrons_per_atom": 5.0, "centre_eV": -2.46, "lower_mark_eV": -5.5, "upper_mark_eV": -0.6}}, "shares_within_0.3_eV_of_the_valence_band_top_percent": {"O 2p": 91, "Ni 3d": 6, "Zr 4d": 1, "the rest": 1}, "shares_within_0.3_eV_of_the_conduction_band_bottom_percent": {"Ni 3d": 23, "O 2p": 23, "Te 5s": 19, "Zr 4d": 15, "the rest": 19}, "shares_of_the_highest_filled_state_percent": {"O 2p": 90, "Ni 3d": 8, "Zr 4d": 1, "the rest": 1}, "shares_of_the_lowest_empty_state_percent": {"O 2p": 27, "Te 5s": 23, "Zr 4d": 9, "the rest": 41}}, "structure": {"cell": {"a": 5.272, "c": 8.773}, "sites": [["Ni", "2b", 0, 0, 0], ["Zr", "2c", "1/3", "2/3", 0.25], ["Te", "2d", "2/3", "1/3", 0.25], ["O", "12i", 0.0247, 0.36, 0.6303]], "relaxed_in": "r²SCAN+U (U = 2.4 eV on Ni)", "starting_structure": "a calculated one from the Alexandria database"}, "ground_state": {"method": "r²SCAN+U", "program": "our DFT code", "energy_above_hull_meV_per_atom": 141, "magnetic_order": "antiferromagnetic"}, "run_times": {"this_property": ["Our DFT code, r²SCAN+U single point with density of states (18 atoms, 108 k-points, 1,008-point k-mesh for the density of states, spin-polarised): 46 s on 16 vCPUs (AMD EPYC)."]}}